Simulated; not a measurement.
{"formula": "GeS", "space_group": "Cmcm", "property": "infrared spectrum", "method": {"name": "r²SCAN+rVV10, from the harmonic vibrations at Γ and the Born charges, with the response to a field in r²SCAN", "program": "dft", "known_error": "In our tests of r²SCAN on 200 measured infrared and Raman lines of 41 crystals, half of the frequencies were within 1.6% and nine in ten within 7%, soft ones worst, but no intensity was compared with a measurement."}, "notes": ["By symmetry, the optical modes are 2Ag + 2B1g + 2B3g, seen in Raman spectra alone; and B1u + B2u + B3u, seen in infrared spectra alone.", "Only a few kinds of bond are examined in naming a mode's motion, so it may also stretch others.", "The lines are at their harmonic, transverse frequencies, and a negative one is imaginary. Stability away from Γ wasn't calculated. Intensities are areas, averaged over directions and for a mole of the formula as it's written. A relative one has the largest as 100, and is null where symmetry forbids the line. Brackets give the direction of the field that is absorbed. Only the main shares of the kinetic energy are given."], "caution": "Some of these results are doubtful; see the notes after them.", "structure": {"cell": {"a": 3.854, "b": 10.839, "c": 3.841}, "sites": [["Ge", "4c", 0, 0.1351, 0.25], ["S", "4c", 0, 0.3523, 0.25]], "relaxed_in": "r²SCAN+rVV10", "starting_structure": "a calculated one from the Alexandria database"}, "values": {"infrared_active_lines": 3, "strongest_line_cm-1": null, "as_calculated_for_the_unstable_structure": {"strongest_line_cm-1": null, "its_intensity_km_per_mol": null, "total_intensity_km_per_mol": 3201, "highest_polar_longitudinal_frequency_cm-1": 338, "lines": [{"frequency_cm-1": -157, "symmetry": "B1u (∥ c)", "relative_intensity": 100, "raman_active": false, "kinetic_energy": "S 69%, Ge 31%", "motion": "stretches Ge–S"}, {"frequency_cm-1": -147, "symmetry": "B3u (∥ a)", "relative_intensity": 97, "raman_active": false, "kinetic_energy": "S 69%, Ge 31%", "motion": "stretches Ge–S"}, {"frequency_cm-1": -60, "symmetry": "B1g", "relative_intensity": null, "raman_active": true, "kinetic_energy": "Ge 97%"}, {"frequency_cm-1": -41, "symmetry": "B3g", "relative_intensity": null, "raman_active": true, "kinetic_energy": "Ge 99%"}, {"frequency_cm-1": 107, "symmetry": "Ag", "relative_intensity": null, "raman_active": true, "kinetic_energy": "Ge 77%, S 23%"}, {"frequency_cm-1": 184, "symmetry": "B1g", "relative_intensity": null, "raman_active": true, "kinetic_energy": "S 97%"}, {"frequency_cm-1": 185, "symmetry": "B3g", "relative_intensity": null, "raman_active": true, "kinetic_energy": "S 99%"}, {"frequency_cm-1": 295, "symmetry": "B2u (∥ b)", "relative_intensity": 14, "raman_active": false, "kinetic_energy": "S 69%, Ge 31%"}, {"frequency_cm-1": 299, "symmetry": "Ag", "relative_intensity": null, "raman_active": true, "kinetic_energy": "S 77%, Ge 23%"}]}}, "ground_state": {"method": "r²SCAN+rVV10", "program": "dft", "energy_above_hull_meV_per_atom": 88, "magnetic_order": "none"}, "notes_on_the_results": {"notes": ["The mode at 157i cm⁻¹ would give the strongest line if its frequency were real. The second strongest line, at 147i cm⁻¹, is 97% as strong as the strongest, so a small error could make them change places. No line or strength counts as a value, since the structure is unstable.", "The Born charges, as means over directions and each element's atoms, are 4.62 for Ge and −4.62 for S. A line's dipole needn't follow from the mean Born charges, since their principal values run from 2.18 to 5.89 for Ge and from −5.89 to −2.18 for S.", "An imaginary frequency means that in r²SCAN+rVV10 the crystal would distort along that vibration. Moving the atoms along the vibration at 157i cm⁻¹ would lower the space group to Cmc2_1.", "The remaining notes are on the crystal's structure and ground state.", "Another structure of this formula, a measured one (COD 2107064) in space group Pnma, lies 68 meV per atom below the crystal.", "At its size, the gap in r²SCAN+rVV10 is typically 20 to 40% too narrow, by our tests, and can be under half the real one."]}, "run_times": {"this_property": ["r²SCAN+rVV10 finite-difference Γ-point phonons with their ground state (4 atoms, 256 k-points): 12 s on 16 vCPUs (Intel Xeon).", "r²SCAN DFPT permittivity and Born charges with their ground state (4 atoms, 256 k-points, 3,456-point k-mesh for the density and further k-points of its own for the field's response): 3.6 min on 4 vCPUs (Intel Xeon).", "Together these used 18 vCPU-minutes."]}}